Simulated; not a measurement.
{"material": "amorphous Ga₀.₉Ti₀.₁O₁.₁₃N₀.₂₈ on GaAs", "family": "amorphous insulators on silicon, germanium and other cubic channels", "design": {"channel": "GaAs", "host": "Ga", "guest": "Ti", "share": 0.1, "nitrogen": 0.2}, "what": "one periodic stack of amorphous Ga₀.₉Ti₀.₁O₁.₁₃N₀.₂₈ and GaAs(001), with two interfaces", "formula": "Ga107Ti7As40N21O83", "method": "A stack is periodic, with two abrupt interfaces on GaAs(001), and has no native oxide, interlayer, hydrogen or fixed charge. Both of the channel's faces end in Ga. The insulator has just enough extra anions to take the electrons of the faces' cut bonds. The insulator was melted and quenched between the faces by the learned potential PET-MAD, with every mass set to 25 u, under restraints that keep the channel whole, its back bonds free of anions, the anions apart and the film unpolarised. Then r²SCAN relaxed it for up to about eight steps at one k-point, with the channel's inner planes held, and lined up the two sides by the potentials at their atoms. The insulator's edges are medians over 6 cells of the glass alone, which PET-MAD quenched and r²SCAN relaxed. They are from PBE0 with 1/ε∞ of exact exchange, in one snapshot of PET-MAD's zero-point and 300 K vibrations. The channel's edges are HSE06's at r²SCAN's lattice, with the valence edge raised as spin–orbit coupling raises r²SCAN's. The code is our DFT code, but for the channel's lattice and spin–orbit shift and the glass's ε∞, which are VASP's.", "check_against_measurements": {"summary": "This method failed its check, against internal photoemission from one group on 12 channels and photoemission from seven groups on silicon. Between channels, a change in the insulator's conduction edge over the channel's valence edge was 0.68 eV off (root mean square), where 0.5 was allowed and predicting no change gives 0.70. A change of insulator was 0.69 eV off for electrons, against 0.64, and 0.87 for holes, against 0.92. Without silica, both were about twice as far off as predicting no change. Against internal photoemission, the conduction edges of insulators other than silica lay 0.5 eV too low on silicon, on average, and 0.5 eV too high on germanium. Barriers for holes were 0.7 eV too high on average, and Al₂O₃'s and HfO₂'s on silicon 0.9 to 2.3 eV too high. Nine of the alloy channels weren't compared, SiGe among them. The channel's gap, which the barrier for electrons subtracts, is unchecked, as are the density, the permittivity and the bonds.", "properties": {}}, "caveats": ["The potential feels no long-range field, and it sets where the ions near the interface end up, and so the interface's dipole. Melting eight pairs again in r²SCAN moved their mean barriers by up to 0.7 eV, and the standard errors leave that out.", "A stack has a gap if r²SCAN gives it over 0.3 eV at its one k-point. The others are averaged in, and the mean is unsound if they are the majority.", "By our own rule, a cell is partly crystallised if its cations' strongest Bragg peak is over half a perfect crystal's. Glassy ones have 0.15 to 0.4 of it, and some lie between.", "The hybrid's gaps of these glasses can miss those of real films by about 2 eV either way. Silica's is 9.9 eV against a measured 8.9 (Afanas'ev and Stesmans, 2000)."], "this_stack": {"electron_barrier_ev": -0.047, "hole_barrier_ev": 2.776, "r2scan_gap_at_one_k_point_ev": 1.185}, "mean_of_all_stacks": {"electron_barrier_ev": 0.167, "hole_barrier_ev": 2.562, "percent_with_a_gap": 100.0}, "partly_crystallised": false, "strongest_bragg_peak_of_the_cations": 0.163, "mean_atom_of_the_channel_faces": {"bonds_to_insulator_anions": 2.062, "bonds_to_insulator_cations": 0.188, "bonds_along_the_face": 0.0, "share_with_under_four_bonds": 0.0}, "largest_force_left_ev_angstrom": 0.017, "quench_ps": 14.1, "structure_from_learned_potential": {"lattice_angstrom": [[11.336, 0.0, 0.0], [0.0, 11.336, 0.0], [0.0, 0.0, 34.084]], "sites_fractional": [["Ga", 0.0121, 0.9978, 0.423], ["Ga", 0.2867, 0.2695, 0.431], ["Ga", 0.0125, 0.5247, 0.415], ["Ga", 0.2172, 0.7341, 0.4145], ["Ga", 0.5044, 0.0144, 0.4168], ["Ga", 0.7093, 0.2429, 0.4184], ["Ga", 0.4999, 0.491, 0.4041], ["Ga", 0.7215, 0.7233, 0.4233], ["As", 0.1311, 0.3725, 0.3794], ["As", 0.3667, 0.1292, 0.3769], ["As", 0.1142, 0.8744, 0.3726], ["As", 0.372, 0.6351, 0.3734], ["As", 0.6227, 0.364, 0.3665], ["As", 0.8745, 0.1304, 0.3832], ["As", 0.6255, 0.873, 0.3799], ["As", 0.8707, 0.6343, 0.3753], ["Ga", 0.9995, 0.2528, 0.3368], ["Ga", 0.2473, 0.9988, 0.3338], ["Ga", 0.9961, 0.7493, 0.3315], ["Ga", 0.2468, 0.4981, 0.3342], ["Ga", 0.4908, 0.2404, 0.3307], ["Ga", 0.7562, 0.0029, 0.337], ["Ga", 0.5013, 0.7551, 0.3332], ["Ga", 0.7546, 0.5013, 0.3324], ["As", 0.125, 0.125, 0.291], ["As", 0.375, 0.375, 0.291], ["As", 0.125, 0.625, 0.291], ["As", 0.375, 0.875, 0.291], ["As", 0.625, 0.125, 0.291], ["As", 0.875, 0.375, 0.291], ["As", 0.625, 0.625, 0.291], ["As", 0.875, 0.875, 0.291], ["Ga", 0.0, 0.0, 0.2495], ["Ga", 0.25, 0.25, 0.2495], ["Ga", 0.0, 0.5, 0.2495], ["Ga", 0.25, 0.75, 0.2495], ["Ga", 0.5, 0.0, 0.2495], ["Ga", 0.75, 0.25, 0.2495], ["Ga", 0.5, 0.5, 0.2495], ["Ga", 0.75, 0.75, 0.2495], ["As", 0.125, 0.375, 0.2079], ["As", 0.375, 0.125, 0.2079], ["As", 0.125, 0.875, 0.2079], ["As", 0.375, 0.625, 0.2079], ["As", 0.625, 0.375, 0.2079], ["As", 0.875, 0.125, 0.2079], ["As", 0.625, 0.875, 0.2079], ["As", 0.875, 0.625, 0.2079], ["Ga", 0.0, 0.25, 0.1663], ["Ga", 0.25, 0.0, 0.1663], ["Ga", 0.0, 0.75, 0.1663], ["Ga", 0.25, 0.5, 0.1663], ["Ga", 0.5, 0.25, 0.1663], ["Ga", 0.75, 0.0, 0.1663], ["Ga", 0.5, 0.75, 0.1663], ["Ga", 0.75, 0.5, 0.1663], ["As", 0.125, 0.125, 0.1247], ["As", 0.375, 0.375, 0.1247], ["As", 0.125, 0.625, 0.1247], ["As", 0.375, 0.875, 0.1247], ["As", 0.625, 0.125, 0.1247], ["As", 0.875, 0.375, 0.1247], ["As", 0.625, 0.625, 0.1247], ["As", 0.875, 0.875, 0.1247], ["Ga", 0.9952, 0.0033, 0.082], ["Ga", 0.2492, 0.2543, 0.0833], ["Ga", 0.0019, 0.4973, 0.0815], ["Ga", 0.247, 0.754, 0.0831], ["Ga", 0.5018, 0.9997, 0.0819], ["Ga", 0.7533, 0.2507, 0.0837], ["Ga", 0.4964, 0.5039, 0.0836], ["Ga", 0.7537, 0.754, 0.0825], ["As", 0.1342, 0.3769, 0.0367], ["As", 0.3697, 0.1271, 0.0427], ["As", 0.1169, 0.8727, 0.0423], ["As", 0.384, 0.6399, 0.042], ["As", 0.6273, 0.3802, 0.0442], ["As", 0.8933, 0.151, 0.0406], ["As", 0.645, 0.8911, 0.0397], ["As", 0.8851, 0.6323, 0.0406], ["Ga", 0.0589, 0.2258, 0.9889], ["Ga", 0.239, 0.0027, 0.0025], ["Ga", 0.0199, 0.7379, 0.994], ["Ga", 0.2429, 0.5337, 0.002], ["Ga", 0.5132, 0.2406, 0.0069], ["Ga", 0.7586, 0.0476, 0.9993], ["Ga", 0.5334, 0.7496, 0.0026], ["Ga", 0.743, 0.5181, 0.0053], ["Ga", 0.6611, 0.8781, 0.6511], ["Ga", 0.9338, 0.963, 0.7025], ["O", 0.9681, 0.2532, 0.6026], ["Ga", 0.4684, 0.355, 0.7893], ["Ga", 0.6611, 0.7357, 0.5243], ["Ga", 0.1206, 0.6922, 0.4932], ["Ti", 0.8695, 0.0791, 0.7803], ["Ga", 0.2433, 0.9685, 0.8756], ["O", 0.6891, 0.989, 0.6101], ["Ga", 0.1039, 0.7857, 0.5683], ["Ga", 0.603, 0.1965, 0.9339], ["Ga", 0.0218, 0.408, 0.4922], ["Ti", 0.5269, 0.5233, 0.8504], ["O", 0.6225, 0.5253, 0.5071], ["O", 0.4354, 0.6363, 0.8212], ["O", 0.5816, 0.5918, 0.6192], ["Ga", 0.7943, 0.0821, 0.9068], ["O", 0.1431, 0.0661, 0.4462], ["Ga", 0.3979, 0.7554, 0.8562], ["O", 0.3556, 0.9843, 0.5967], ["O", 0.8938, 0.1124, 0.7245], ["O", 0.0277, 0.3203, 0.9418], ["Ga", 0.4829, 0.4753, 0.6007], ["Ga", 0.2135, 0.6297, 0.9239], ["Ga", 0.5382, 0.9856, 0.8724], ["O", 0.4805, 0.1629, 0.6279], ["Ga", 0.4973, 0.6588, 0.76], ["N", 0.8612, 0.7304, 0.8398], ["Ga", 0.4882, 0.446, 0.4899], ["Ga", 0.3745, 0.6656, 0.5338], ["N", 0.8714, 0.4207, 0.8746], ["O", 0.3377, 0.9975, 0.6877], ["Ga", 0.2529, 0.5669, 0.6091], ["O", 0.5932, 0.1383, 0.4424], ["O", 0.4949, 0.3094, 0.5187], ["Ga", 0.5799, 0.1059, 0.7827], ["Ga", 0.8104, 0.0977, 0.6197], ["Ga", 0.7055, 0.8765, 0.7449], ["Ga", 0.0241, 0.9797, 0.9439], ["O", 0.0064, 0.7804, 0.5212], ["O", 0.1623, 0.191, 0.7294], ["O", 0.7625, 0.7515, 0.6441], ["Ti", 0.7353, 0.5066, 0.4686], ["N", 0.5191, 0.5313, 0.9042], ["N", 0.4891, 0.7917, 0.5408], ["N", 0.1028, 0.7267, 0.784], ["Ga", 0.5094, 0.177, 0.4875], ["O", 0.6377, 0.7544, 0.7754], ["Ti", 0.8674, 0.3675, 0.9279], ["Ga", 0.8552, 0.244, 0.6961], ["Ga", 0.0636, 0.5919, 0.7578], ["Ga", 0.4636, 0.6727, 0.6495], ["O", 0.5564, 0.3669, 0.6862], ["O", 0.4811, 0.3761, 0.8427], ["Ga", 0.9809, 0.0135, 0.8587], ["Ga", 0.1099, 0.2864, 0.629], ["O", 0.4716, 0.6368, 0.7007], ["O", 0.4271, 0.9535, 0.4619], ["O", 0.8188, 0.4773, 0.96], ["Ga", 0.4518, 0.9436, 0.5173], ["Ga", 0.6369, 0.3759, 0.7366], ["Ga", 0.0295, 0.5206, 0.5752], ["O", 0.8592, 0.0305, 0.9549], ["O", 0.1027, 0.65, 0.5994], ["Ga", 0.3461, 0.0842, 0.6416], ["Ga", 0.2421, 0.8113, 0.7784], ["O", 0.2153, 0.8159, 0.4618], ["O", 0.4864, 0.2959, 0.9527], ["O", 0.5322, 0.7806, 0.948], ["O", 0.3453, 0.895, 0.9841], ["O", 0.3161, 0.2069, 0.5615], ["N", 0.588, 0.2596, 0.7704], ["O", 0.3086, 0.8717, 0.8283], ["Ga", 0.2063, 0.0408, 0.7193], ["Ga", 0.6951, 0.0145, 0.5534], ["Ga", 0.5949, 0.2688, 0.6457], ["N", 0.6351, 0.0843, 0.898], ["Ga", 0.613, 0.6421, 0.9313], ["O", 0.2957, 0.4012, 0.7143], ["Ga", 0.1287, 0.3888, 0.902], ["N", 0.3047, 0.7469, 0.9015], ["Ga", 0.2398, 0.2418, 0.5143], ["Ga", 0.0813, 0.0047, 0.6379], ["Ga", 0.423, 0.838, 0.5932], ["O", 0.9145, 0.4824, 0.4575], ["O", 0.1071, 0.5444, 0.8973], ["Ti", 0.2147, 0.0471, 0.5682], ["O", 0.0667, 0.5382, 0.5233], ["O", 0.1115, 0.1496, 0.538], ["O", 0.5148, 0.8253, 0.6366], ["O", 0.1461, 0.4298, 0.6056], ["O", 0.5632, 0.3384, 0.595], ["Ga", 0.8718, 0.7916, 0.9], ["N", 0.1428, 0.6041, 0.444], ["O", 0.676, 0.5787, 0.8359], ["Ga", 0.8244, 0.5721, 0.8624], ["O", 0.3893, 0.7903, 0.7521], ["N", 0.7607, 0.2347, 0.6476], ["Ga", 0.457, 0.9225, 0.719], ["O", 0.8424, 0.9387, 0.8817], ["O", 0.4937, 0.0619, 0.8272], ["O", 0.2584, 0.1017, 0.84], ["O", 0.7992, 0.3706, 0.7264], ["O", 0.9154, 0.1563, 0.8778], ["O", 0.6383, 0.5685, 0.4275], ["O", 0.7867, 0.4975, 0.6561], ["Ga", 0.9674, 0.8082, 0.8019], ["O", 0.968, 0.8119, 0.9469], ["O", 0.4482, 0.0394, 0.7567], ["O", 0.9563, 0.607, 0.7199], ["O", 0.0986, 0.3103, 0.8536], ["O", 0.0956, 0.4384, 0.7644], ["Ga", 0.2556, 0.2629, 0.8453], ["N", 0.0919, 0.958, 0.8932], ["O", 0.868, 0.8678, 0.739], ["O", 0.2252, 0.7266, 0.5355], ["N", 0.1865, 0.1388, 0.6313], ["O", 0.6205, 0.1306, 0.9853], ["O", 0.7059, 0.3532, 0.4582], ["N", 0.1221, 0.0818, 0.9733], ["O", 0.3333, 0.7161, 0.6165], ["O", 0.3427, 0.1717, 0.4752], ["O", 0.8795, 0.4937, 0.5912], ["O", 0.9728, 0.3469, 0.6722], ["Ti", 0.2064, 0.332, 0.7494], ["O", 0.2864, 0.9781, 0.5233], ["Ga", 0.6862, 0.7471, 0.8284], ["N", 0.4017, 0.4059, 0.4404], ["O", 0.7604, 0.2523, 0.9333], ["O", 0.1461, 0.6473, 0.9759], ["Ga", 0.3504, 0.0237, 0.8014], ["O", 0.299, 0.4996, 0.9517], ["O", 0.5612, 0.8218, 0.8576], ["N", 0.5466, 0.0793, 0.5348], ["O", 0.0936, 0.9536, 0.6913], ["O", 0.9094, 0.9136, 0.4518], ["O", 0.7613, 0.6701, 0.9072], ["N", 0.1098, 0.9349, 0.5894], ["Ti", 0.7483, 0.6218, 0.6152], ["Ga", 0.4108, 0.4156, 0.9238], ["O", 0.7145, 0.0108, 0.7814], ["O", 0.3061, 0.307, 0.7944], ["O", 0.3769, 0.5024, 0.6438], ["N", 0.7602, 0.7041, 0.4773], ["O", 0.3799, 0.5761, 0.4897], ["Ga", 0.8596, 0.369, 0.6261], ["O", 0.3921, 0.9721, 0.8995], ["O", 0.2251, 0.9708, 0.7668], ["Ga", 0.3845, 0.8461, 0.9364], ["O", 0.8316, 0.1039, 0.5647], ["Ga", 0.9349, 0.2919, 0.8466], ["O", 0.917, 0.0116, 0.6495], ["Ga", 0.4784, 0.2099, 0.5691], ["Ga", 0.2629, 0.4928, 0.4607], ["Ga", 0.2546, 0.9741, 0.4683], ["O", 0.6299, 0.6186, 0.9852], ["Ga", 0.8852, 0.4864, 0.6983], ["O", 0.3674, 0.5317, 0.5672], ["Ga", 0.8693, 0.8267, 0.4934], ["N", 0.5137, 0.4884, 0.756], ["O", 0.7395, 0.8896, 0.5239], ["Ga", 0.4346, 0.4738, 0.7013], ["N", 0.969, 0.9748, 0.8056], ["O", 0.2892, 0.3373, 0.8937], ["Ga", 0.9583, 0.2008, 0.5501], ["N", 0.6151, 0.9185, 0.7025], ["N", 0.1797, 0.3527, 0.4782], ["O", 0.9199, 0.3168, 0.5184], ["O", 0.7391, 0.6749, 0.5663], ["O", 0.8871, 0.2204, 0.8012]]}, "structure_after_r2scan": {"lattice_angstrom": [[11.336, 0.0, 0.0], [0.0, 11.336, 0.0], [0.0, 0.0, 34.084]], "sites_fractional": [["Ga", 0.0107, 0.996, 0.423], ["Ga", 0.2847, 0.2591, 0.4293], ["Ga", 0.0105, 0.5187, 0.413], ["Ga", 0.2171, 0.727, 0.4134], ["Ga", 0.5054, 0.0071, 0.4152], ["Ga", 0.7072, 0.2373, 0.4174], ["Ga", 0.4975, 0.4842, 0.4028], ["Ga", 0.7215, 0.7155, 0.4212], ["As", 0.1303, 0.3681, 0.3783], ["As", 0.3664, 0.1233, 0.3764], ["As", 0.1131, 0.8708, 0.373], ["As", 0.3726, 0.6319, 0.3732], ["As", 0.623, 0.3595, 0.3657], ["As", 0.8747, 0.1285, 0.3832], ["As", 0.6272, 0.8684, 0.3791], ["As", 0.8711, 0.6314, 0.3742], ["Ga", 0.9981, 0.2502, 0.3358], ["Ga", 0.2449, 0.9956, 0.3334], ["Ga", 0.9956, 0.7485, 0.3309], ["Ga", 0.2458, 0.4965, 0.3337], ["Ga", 0.4887, 0.2379, 0.3302], ["Ga", 0.7561, 0.0021, 0.3366], ["Ga", 0.5011, 0.7538, 0.3328], ["Ga", 0.7529, 0.4994, 0.332], ["As", 0.125, 0.125, 0.291], ["As", 0.375, 0.375, 0.291], ["As", 0.125, 0.625, 0.291], ["As", 0.375, 0.875, 0.291], ["As", 0.625, 0.125, 0.291], ["As", 0.875, 0.375, 0.291], ["As", 0.625, 0.625, 0.291], ["As", 0.875, 0.875, 0.291], ["Ga", 0.0, 0.0, 0.2495], ["Ga", 0.25, 0.25, 0.2495], ["Ga", 0.0, 0.5, 0.2495], ["Ga", 0.25, 0.75, 0.2495], ["Ga", 0.5, 0.0, 0.2495], ["Ga", 0.75, 0.25, 0.2495], ["Ga", 0.5, 0.5, 0.2495], ["Ga", 0.75, 0.75, 0.2495], ["As", 0.125, 0.375, 0.2079], ["As", 0.375, 0.125, 0.2079], ["As", 0.125, 0.875, 0.2079], ["As", 0.375, 0.625, 0.2079], ["As", 0.625, 0.375, 0.2079], ["As", 0.875, 0.125, 0.2079], ["As", 0.625, 0.875, 0.2079], ["As", 0.875, 0.625, 0.2079], ["Ga", 0.0, 0.25, 0.1663], ["Ga", 0.25, 0.0, 0.1663], ["Ga", 0.0, 0.75, 0.1663], ["Ga", 0.25, 0.5, 0.1663], ["Ga", 0.5, 0.25, 0.1663], ["Ga", 0.75, 0.0, 0.1663], ["Ga", 0.5, 0.75, 0.1663], ["Ga", 0.75, 0.5, 0.1663], ["As", 0.125, 0.125, 0.1247], ["As", 0.375, 0.375, 0.1247], ["As", 0.125, 0.625, 0.1247], ["As", 0.375, 0.875, 0.1247], ["As", 0.625, 0.125, 0.1247], ["As", 0.875, 0.375, 0.1247], ["As", 0.625, 0.625, 0.1247], ["As", 0.875, 0.875, 0.1247], ["Ga", 0.9963, 0.0017, 0.082], ["Ga", 0.2494, 0.2529, 0.083], ["Ga", 0.0023, 0.4956, 0.0815], ["Ga", 0.2481, 0.7518, 0.0829], ["Ga", 0.502, 0.9983, 0.0818], ["Ga", 0.7535, 0.25, 0.0836], ["Ga", 0.4969, 0.5027, 0.0835], ["Ga", 0.7539, 0.7525, 0.0823], ["As", 0.1301, 0.3717, 0.0364], ["As", 0.3665, 0.1216, 0.0423], ["As", 0.1149, 0.8677, 0.0422], ["As", 0.3822, 0.6354, 0.0412], ["As", 0.6249, 0.3763, 0.044], ["As", 0.8916, 0.1467, 0.0401], ["As", 0.6424, 0.8864, 0.039], ["As", 0.8829, 0.6282, 0.0403], ["Ga", 0.0522, 0.2165, 0.989], ["Ga", 0.2365, 0.9961, 0.0019], ["Ga", 0.0175, 0.7315, 0.9939], ["Ga", 0.2397, 0.5271, 0.0021], ["Ga", 0.5099, 0.2361, 0.0072], ["Ga", 0.7555, 0.0409, 0.9995], ["Ga", 0.5307, 0.7439, 0.0018], ["Ga", 0.7404, 0.5129, 0.0053], ["Ga", 0.6573, 0.867, 0.6496], ["Ga", 0.9296, 0.9569, 0.7001], ["O", 0.9747, 0.2463, 0.6012], ["Ga", 0.4542, 0.3429, 0.7885], ["Ga", 0.6599, 0.7194, 0.5223], ["Ga", 0.1183, 0.6827, 0.4911], ["Ti", 0.863, 0.064, 0.7789], ["Ga", 0.2353, 0.9591, 0.8748], ["O", 0.6848, 0.9801, 0.6093], ["Ga", 0.1, 0.7727, 0.5661], ["Ga", 0.5961, 0.1843, 0.9344], ["Ga", 0.0182, 0.3974, 0.4892], ["Ti", 0.5199, 0.5122, 0.8495], ["O", 0.6175, 0.5231, 0.505], ["O", 0.4293, 0.6253, 0.8204], ["O", 0.5785, 0.5842, 0.6181], ["Ga", 0.7866, 0.0707, 0.9067], ["O", 0.145, 0.0625, 0.4453], ["Ga", 0.3916, 0.7442, 0.8555], ["O", 0.3563, 0.9693, 0.5938], ["O", 0.8876, 0.103, 0.7233], ["O", 0.0201, 0.3092, 0.9412], ["Ga", 0.4822, 0.4679, 0.5991], ["Ga", 0.2079, 0.6172, 0.9237], ["Ga", 0.5313, 0.9736, 0.8719], ["O", 0.4802, 0.1515, 0.6257], ["Ga", 0.4913, 0.6453, 0.7594], ["N", 0.8546, 0.7174, 0.8396], ["Ga", 0.4865, 0.437, 0.4881], ["Ga", 0.373, 0.657, 0.5306], ["N", 0.8647, 0.4086, 0.8739], ["O", 0.3358, 0.9832, 0.6859], ["Ga", 0.2528, 0.5582, 0.6058], ["O", 0.5928, 0.131, 0.4412], ["O", 0.4967, 0.3008, 0.5173], ["Ga", 0.5714, 0.0916, 0.7819], ["Ga", 0.8049, 0.0893, 0.619], ["Ga", 0.7011, 0.8629, 0.7436], ["Ga", 0.0187, 0.9721, 0.9439], ["O", 0.0032, 0.7683, 0.5196], ["O", 0.1634, 0.179, 0.7268], ["O", 0.7615, 0.7439, 0.6416], ["Ti", 0.7327, 0.501, 0.4665], ["N", 0.5115, 0.5209, 0.9034], ["N", 0.4877, 0.7809, 0.5385], ["N", 0.0965, 0.7123, 0.7833], ["Ga", 0.5089, 0.1682, 0.4862], ["O", 0.6319, 0.7421, 0.7745], ["Ti", 0.8605, 0.3567, 0.9275], ["Ga", 0.8466, 0.2376, 0.6967], ["Ga", 0.0483, 0.5768, 0.759], ["Ga", 0.4605, 0.6634, 0.6485], ["O", 0.5463, 0.3529, 0.685], ["O", 0.4733, 0.3654, 0.8415], ["Ga", 0.9715, 0.999, 0.8584], ["Ga", 0.1363, 0.2633, 0.6114], ["O", 0.4715, 0.6246, 0.6993], ["O", 0.4268, 0.9442, 0.4601], ["O", 0.8132, 0.4653, 0.9601], ["Ga", 0.4514, 0.9334, 0.5152], ["Ga", 0.6223, 0.3609, 0.7361], ["Ga", 0.0277, 0.5096, 0.5723], ["O", 0.8552, 0.0239, 0.9548], ["O", 0.1011, 0.637, 0.5976], ["Ga", 0.3505, 0.0653, 0.639], ["Ga", 0.2353, 0.7974, 0.7774], ["O", 0.2131, 0.8085, 0.4608], ["O", 0.4806, 0.2869, 0.9525], ["O", 0.5272, 0.7719, 0.9469], ["O", 0.3409, 0.8878, 0.9829], ["O", 0.3122, 0.2017, 0.5605], ["N", 0.5709, 0.2447, 0.7691], ["O", 0.3007, 0.859, 0.827], ["Ga", 0.2045, 0.0281, 0.7174], ["Ga", 0.691, 0.0039, 0.5526], ["Ga", 0.5925, 0.2605, 0.6438], ["N", 0.6265, 0.068, 0.8997], ["Ga", 0.6055, 0.6316, 0.9309], ["O", 0.2863, 0.399, 0.7143], ["Ga", 0.1202, 0.3767, 0.9015], ["N", 0.2997, 0.7332, 0.9009], ["Ga", 0.2364, 0.2318, 0.5122], ["Ga", 0.0789, 0.9929, 0.6355], ["Ga", 0.4229, 0.823, 0.5904], ["O", 0.9105, 0.4722, 0.4549], ["O", 0.1002, 0.5327, 0.8972], ["Ti", 0.2137, 0.0312, 0.5662], ["O", 0.0615, 0.5276, 0.5205], ["O", 0.1094, 0.1433, 0.5395], ["O", 0.5118, 0.8151, 0.6346], ["O", 0.1524, 0.4174, 0.5984], ["O", 0.5598, 0.3298, 0.5937], ["Ga", 0.8639, 0.7799, 0.9012], ["N", 0.1413, 0.5961, 0.4422], ["O", 0.6692, 0.5675, 0.8355], ["Ga", 0.8175, 0.5599, 0.862], ["O", 0.381, 0.7735, 0.7505], ["N", 0.7587, 0.2268, 0.6466], ["Ga", 0.4516, 0.9054, 0.7178], ["O", 0.8335, 0.9253, 0.8819], ["O", 0.4863, 0.0488, 0.8266], ["O", 0.2507, 0.0899, 0.8385], ["O", 0.7818, 0.3587, 0.7274], ["O", 0.9066, 0.1424, 0.8766], ["O", 0.6375, 0.563, 0.4257], ["O", 0.7766, 0.4903, 0.6553], ["Ga", 0.9634, 0.7934, 0.8031], ["O", 0.9606, 0.8033, 0.9471], ["O", 0.4426, 0.0194, 0.7562], ["O", 0.9248, 0.5959, 0.7272], ["O", 0.089, 0.2977, 0.8531], ["O", 0.0812, 0.4228, 0.7627], ["Ga", 0.2449, 0.2512, 0.8445], ["N", 0.085, 0.9469, 0.8928], ["O", 0.8625, 0.8632, 0.7363], ["O", 0.2224, 0.714, 0.534], ["N", 0.1924, 0.1186, 0.627], ["O", 0.6179, 0.1262, 0.9863], ["O", 0.6986, 0.3485, 0.4573], ["N", 0.118, 0.074, 0.9728], ["O", 0.3301, 0.7063, 0.6155], ["O", 0.3425, 0.163, 0.4747], ["O", 0.8827, 0.4841, 0.5923], ["O", 0.9553, 0.3488, 0.6761], ["Ti", 0.1968, 0.322, 0.7473], ["O", 0.2858, 0.9675, 0.5214], ["Ga", 0.6807, 0.7352, 0.8277], ["N", 0.3996, 0.3963, 0.4389], ["O", 0.753, 0.2413, 0.9314], ["O", 0.1434, 0.6408, 0.9758], ["Ga", 0.3427, 0.0093, 0.8005], ["O", 0.2933, 0.4885, 0.9517], ["O", 0.555, 0.8105, 0.8563], ["N", 0.5437, 0.0697, 0.5334], ["O", 0.0897, 0.9451, 0.689], ["O", 0.909, 0.9236, 0.4555], ["O", 0.7551, 0.6568, 0.9069], ["N", 0.1075, 0.9218, 0.5871], ["Ti", 0.7467, 0.6113, 0.6142], ["Ga", 0.4033, 0.4043, 0.9232], ["O", 0.7071, 0.9985, 0.7797], ["O", 0.2923, 0.2976, 0.7934], ["O", 0.3725, 0.4911, 0.6417], ["N", 0.7602, 0.6985, 0.4754], ["O", 0.3766, 0.566, 0.4875], ["Ga", 0.8659, 0.3608, 0.6277], ["O", 0.3841, 0.9591, 0.8978], ["O", 0.218, 0.9565, 0.7649], ["Ga", 0.3778, 0.8346, 0.9355], ["O", 0.8254, 0.098, 0.5641], ["Ga", 0.925, 0.2779, 0.8458], ["O", 0.915, 0.0031, 0.647], ["Ga", 0.476, 0.2019, 0.5671], ["Ga", 0.2604, 0.4828, 0.4584], ["Ga", 0.255, 0.966, 0.466], ["O", 0.626, 0.6116, 0.9848], ["Ga", 0.8662, 0.478, 0.6999], ["O", 0.3697, 0.5252, 0.5651], ["Ga", 0.8663, 0.8213, 0.4925], ["N", 0.5027, 0.4753, 0.755], ["O", 0.7383, 0.8763, 0.5252], ["Ga", 0.4272, 0.4636, 0.6995], ["N", 0.9597, 0.9593, 0.8054], ["O", 0.2814, 0.3266, 0.8926], ["Ga", 0.9517, 0.1919, 0.5487], ["N", 0.6093, 0.902, 0.7012], ["N", 0.1765, 0.3423, 0.4761], ["O", 0.9171, 0.3049, 0.5156], ["O", 0.7361, 0.6566, 0.5644], ["O", 0.8776, 0.2046, 0.8002]]}, "definitions": "The barrier for holes is the channel's valence edge less the insulator's, and that for electrons is the insulator's conduction edge less the channel's. By our own rule, the glass's valence edge passes over one filled level for every 20 anions, which in oxides usually puts it 0.2 to 0.7 eV under the highest, and with nitrogen can put it further. Its conduction edge passes over up to as many empty levels that are spread over fewer than ten atoms.", "run_times": ["r²SCAN and HSE06 on the channel's crystal in our DFT code (8 atoms): 46 s on 16 vCPUs (Intel Xeon).", "melt, quench and vibrations of the glass with PET-MAD, 6 runs (123 atoms): 1,016 to 3,246 s each on 4 vCPUs (AMD EPYC, Intel Xeon).", "r²SCAN relaxation of the glass in our DFT code, 6 runs (123 atoms): 162 to 761 s each on 16 vCPUs (AMD EPYC, Intel Xeon).", "levels of the glass in our DFT code, once with HSE06 and twice with dielectric-dependent PBE0, 6 runs (123 atoms): 412 to 1,396 s each on 16 vCPUs (AMD EPYC, Intel Xeon).", "melt and quench of the insulator on the channel with PET-MAD, 10 runs (258 atoms): 1,329 to 2,389 s each on 16 vCPUs (AMD EPYC).", "r²SCAN relaxation of the stack in our DFT code, 10 runs (258 atoms): 232 to 903 s each on 16 vCPUs (AMD EPYC, Intel Xeon)."]}